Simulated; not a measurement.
{"formula": "La2Pd4GaSn3", "space_group": "P-4m2", "property": "Mössbauer parameters", "of": {"nucleus": "119Sn"}, "method": {"name": "r²SCAN", "program": "dft", "known_error": "In our tests its isomer shifts missed 27 measured ones by 0.12 mm/s on average, and its splittings were typically a quarter off, and too large for tin(II)."}, "notes": ["The parameters are for atoms at rest. Velocities are for the γ ray of 23.87 keV. The splitting has the sign of eQVzz, for the excited level's tabulated quadrupole moment Q of −132 mb (Stone, IAEA, INDC(NDS)-0833, 2021). A site's number counts its element's sites in the structure's order.", "The isomer shift is against CaSnO₃ or SnO₂, from the density at the nucleus by a straight line that is fitted to the measured shifts of 27 sites. How well it ranks similar crystals hasn't been tested.", "Spin–orbit coupling is left out, which can move the gradients at and beside Sn. In our tests it moved some heavy elements' by next to nothing, and Bi's in Bi₂Se₃ by over half."], "structure": {"cell": {"a": 4.558, "c": 10.593}, "sites": [["La", "2g", 0, 0.5, 0.2528], ["Pd", "1a", 0, 0, 0], ["Pd", "1b", 0.5, 0.5, 0], ["Pd", "2g", 0, 0.5, 0.6223], ["Ga", "1c", 0.5, 0.5, 0.5], ["Sn", "1d", 0, 0, 0.5], ["Sn", "2g", 0, 0.5, 0.8696]], "relaxed_in": "r²SCAN", "starting_structure": "a calculated one from the Alexandria database"}, "values": {"sites": {"Sn1": {"isomer_shift_mm_per_s": 1.7, "quadrupole_splitting_mm_per_s": 0.83, "Vzz_1e21_V_per_m2": -9.96, "asymmetry": 0, "Vzz_axis": "along c"}, "Sn2": {"isomer_shift_mm_per_s": 1.73, "quadrupole_splitting_mm_per_s": -0.11, "Vzz_1e21_V_per_m2": 1.33, "asymmetry": 0.12, "Vzz_axis": "along c (towards a neighbouring Pd)"}}, "mean_isomer_shift_mm_per_s": 1.72}, "ground_state": {"method": "r²SCAN", "program": "dft", "energy_above_hull_meV_per_atom": 3, "magnetic_order": "none"}, "notes_on_the_results": {"notes": ["At Sn2, a coarser mesh of k-points changes the quadrupole splitting by 0.01 mm/s.", "By Löwdin's projections, Sn1's valence shell holds 1.30 s and 2.79 p electrons, of which the p orbital along the axis of Vzz holds 1.04 electrons, and the two across it 0.88 each on average; Sn2's valence shell holds 1.38 s and 2.90 p electrons, of which the p orbital along the axis of Vzz holds 0.93 electrons, and the two across it 0.98 each on average. These counts move charge from anions to cations, so they compare only between sites with like neighbours, and to about 0.03 electron. In our tests an imbalance of under 0.2 electron followed the gradient poorly. In a few test crystals an s electron was worth about +3.6 mm/s of shift, and a p electron −0.4."]}, "run_times": {"this_property": ["r²SCAN single point with electric field gradients (10 atoms, 1,800 k-points): 31 s on 16 vCPUs (AMD EPYC).", "r²SCAN single point with electric field gradients (10 atoms, 800 k-points): 56 s on 4 vCPUs (AMD EPYC).", "r²SCAN single point (10 atoms, 384 k-points): 49 s on 4 vCPUs (AMD EPYC).", "Together these used 15 vCPU-minutes."]}}